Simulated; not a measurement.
{"formula": "NpSeI", "space_group": "Pmmn", "property": "magnetic ground state among collinear orders", "method": {"name": "r²SCAN+rVV10", "program": "dft", "known_error": "On compounds of Ce, Yb and the actinides in our tests, it told rightly whether a magnet has a net moment or is an antiferromagnet in 29 of 41, and gave moments to 30 of 43 that have no magnetic order."}, "notes": ["The moments are spins alone, and a site's is that within a sphere whose radius is about 0.4 of its atom's shortest bond.", "The values with spin–orbit coupling rest on a further run, with no atom moved and the spins started along c. All the others leave it out. A small change in an actinide's spin doesn't show that the coupling matters little.", "A partly filled 5f shell has several states in r²SCAN, and a calculation can end in one that is up to 0.1 eV per atom above the lowest, with another gap and another ranking of the magnetic orders.", "The moments on neptunium are the spins alone, without the orbital moment, which opposes the spin and is usually as large or larger. The real moments on neptunium, and their order, may be quite different, or they may vanish.", "r²SCAN puts the filled 5f levels of neptunium too high and the empty ones too low, so the real gap may be much wider than r²SCAN's.", "With spin–orbit coupling a gap in r²SCAN+rVV10 is usually too narrow, so it needn't be nearer the real one than the gap without."], "caution": "Some of these results are doubtful; see the notes after them.", "structure": {"origin_choice": 2, "cell": {"a": 4.443, "b": 5.764, "c": 8.828}, "sites": [["Np", "2a", 0.25, 0.25, 0.1361], ["Se", "2b", 0.25, 0.75, 0.0842], ["I", "2b", 0.25, 0.75, 0.6159]], "relaxed_in": "r²SCAN+rVV10", "starting_structure": "a calculated one from the Alexandria database"}, "values": {"magnetic_order": "antiferromagnetic", "kind_of_order_is_decided_in_this_method": false, "net_moment_μB_per_formula_unit": 0.0, "site_moments_μB": {"Np": [3.73, -3.73]}, "with_spin_orbit": {"sizes_of_spin_moments_μB": {"Np": 3.6}}, "without_it_on_the_same_k_points": {"sizes_of_spin_moments_μB": {"Np": 3.74}}, "list_of_orders_from_another_structure_or_filling": [{"order": "the ground state's order (spins opposed in all of the Np–Np pairs at 4.32 Å, none at 4.42 Å, none at 5.77 Å and none at 7.40 Å)", "energy_meV_per_magnetic_atom": -224}, {"order": "spins opposed in half of the Np–Np pairs at 4.32 Å, all at 4.42 Å, all at 5.77 Å and half at 7.40 Å", "energy_meV_per_magnetic_atom": -221}, {"order": "spins opposed in all of the Np–Np pairs at 4.32 Å, none at 4.42 Å, none at 5.77 Å and all at 7.40 Å", "energy_meV_per_magnetic_atom": -111}, {"order": "spins opposed in half of the Np–Np pairs at 4.32 Å, all at 4.42 Å, none at 5.77 Å and half at 7.40 Å", "energy_meV_per_magnetic_atom": -41}, {"order": "parallel spins", "energy_meV_per_magnetic_atom": 0}]}, "ground_state": {"method": "r²SCAN+rVV10", "program": "dft", "energy_above_hull_meV_per_atom": 40}, "notes_on_the_results": {"notes": ["By their coarse meshes of k-points, the list's energies can be several meV off.", "The runs in the list of orders had another structure, spin state or filling of the orbitals than the ground state, so their energies don't measure the coupling of its spins.", "Spins are opposed in all of the Np–Np pairs at 4.36 Å and in none at 4.44 Å. The spins form (001) layers 2.4 to 6.4 Å apart, two up and two down. The pairs that Se bridges at over 140° are Np–Se–Np at 5.76 Å (162°), all parallel.", "This is the lowest state found from 12 collinear starts. The list's distances and energies, per Np, are from rougher runs with fewer k-points, on the structure relaxed from parallel spins. With the two compared states relaxed and with the full k-points, this state lies 226 meV per Np below parallel spins. The list leaves out further states, from −13.0 up.", "Its orders lie further apart than couplings of spins could put them, mostly by their fillings of the 5f orbitals, so the order is in doubt."]}}